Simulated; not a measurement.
{"formula": "Ge2AsTe4", "space_group": "C2/m", "property": "Bader charges", "method": {"name": "r²SCAN+rVV10, with Bader's analysis of the density", "program": "our DFT code", "known_error": "In our tests on over 100 crystals, our DFT code's and VASP's mean charges of an element differed by 0.01 e in the median, and by about 0.3 e at most, in perchlorates, where our DFT code's match a calculation with all the electrons."}, "notes": ["A Bader charge is not an oxidation state: in a salt it's usually smaller, and in an alloy it also counts how the atoms share the space.", "Our own script averages the atoms' charges, and gives any maximum of the density on a bond between two like atoms of a non-metal or metalloid to those atoms.", "Electrons between the atoms, as in an electride, count as an atom's unless the density has a maximum there.", "The values leave out spin–orbit coupling."], "values": {"mean_charges_e": {"Ge": 0.42, "As": 0.17, "Te": -0.25}, "mean_basin_volumes_Å3": {"Ge": 18.9, "As": 20.5, "Te": 34.4}}, "structure": {"cell": {"a": 15.563, "b": 3.984, "c": 7.045, "beta": 116.33}, "sites": [["Ge", "4i", 0.2548, 0, 0.2811], ["As", "2a", 0, 0, 0], ["Te", "4i", 0.1231, 0, 0.4567], ["Te", "4i", 0.3758, 0, 0.0424]], "relaxed_in": "r²SCAN+rVV10", "starting_structure": "a calculated one from the Alexandria database"}, "ground_state": {"method": "r²SCAN+rVV10", "program": "our DFT code", "energy_above_hull_meV_per_atom": 81, "magnetic_order": "none"}, "run_times": {"this_property": ["Our DFT code, r²SCAN+rVV10 single point with Bader charges (7 atoms, 480 k-points): 13 s on 16 vCPUs (AMD EPYC)."]}}